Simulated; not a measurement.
{"formula": "ZnSiSb2", "space_group": "I-42d", "property": "effective masses", "method": {"name": "r²SCAN+rVV10 without spin–orbit coupling or phonons, as the bare bands' conductivity masses, averaged over each edge's carriers at 300 K", "program": "The DFT code and BoltzTraP2 26.3.1", "known_error": "In our tests against HSE06 with spin–orbit coupling, r²SCAN's mean masses were 8% off for the electrons of 12 semiconductors and 13% off for the holes of nine, which were mostly too light."}, "notes": ["A carrier's mass is the harmonic mean over directions.", "The distance to the next band is the least at one k-point, among the states within 0.1 eV of the edge.", "Spin–orbit coupling on its heavy atoms can change the masses markedly.", "Coordinates of k are in the reciprocal axes of the conventional cell.", "The remaining notes are on the crystal's structure and ground state.", "Without spin–orbit coupling, a narrow gap in r²SCAN+rVV10 of a compound of Sb, Te, Hg or Tl can be too wide as well as too narrow.", "With spin–orbit coupling a gap in r²SCAN+rVV10 is usually too narrow, so it needn't be nearer the real one than the gap without."], "structure": {"cell": {"a": 6.038, "c": 11.898}, "sites": [["Zn", "4a", 0, 0, 0], ["Si", "4b", 0, 0, 0.5], ["Sb", "8d", 0.2541, 0.25, 0.125]], "relaxed_in": "r²SCAN+rVV10", "starting_structure": "a calculated one from the Alexandria database"}, "values": {"electron_mass_mₑ": 0.24, "electron_masses_by_direction_mₑ": {"in the ab plane": 0.26, "along c": 0.21}, "electron_density_of_states_mass_mₑ": 0.85, "effective_density_of_conduction_states_at_300_K_per_cm3": 2e+19, "conduction_bottom_at": "zone-boundary point k = (0.5, 0.5, 0)", "distance_to_the_next_conduction_band_eV": 0.0, "hole_mass_mₑ": 0.27, "hole_masses_by_direction_mₑ": {"in the ab plane": 0.28, "along c": 0.24}, "hole_density_of_states_mass_mₑ": 0.37, "effective_density_of_valence_states_at_300_K_per_cm3": 5.6e+18, "valence_top_at": "Γ", "distance_to_the_next_valence_band_eV": 0.0}, "ground_state": {"method": "r²SCAN+rVV10", "program": "dft", "energy_above_hull_meV_per_atom": 40, "magnetic_order": "none"}, "run_times": {"this_property": ["r²SCAN+rVV10 single point with band energies, 2 runs (8 atoms, 5×5×5 k-mesh): 8 s (bands at 1 k-point) and 11 s (bands at 30 k-points) on 4 vCPUs (AMD EPYC).", "r²SCAN+rVV10 single point with band energies, 5 runs (8 atoms, 5×5×5 k-mesh): from 10 s (bands at 163 k-points) to 15 s (bands at 320 k-points) on 16 vCPUs (AMD EPYC), summing to 64 s.", "BoltzTraP2, band interpolation and Boltzmann transport (8 atoms, 7 bands, 660 irreducible k-points): 15 s on 4 vCPUs (AMD EPYC).", "Together these used 19 vCPU-minutes."]}}